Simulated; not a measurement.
{"formula": "CaPdF5", "space_group": "C2/c", "property": "relaxed structure and formation energy", "method": {"name": "r²SCAN", "program": "dft", "known_error": "On oxides and halides in our tests, it missed measured formation enthalpies by 0.07 eV per atom and volumes by 1% on average. Its competing phases and elements may have used any of our builds. Put on one zero, their energies agreed within 0.13 meV per atom in nine of ten, but about one magnetic run in fifty ended in another state."}, "notes": ["The hull is built from a list of measured and predicted phases of these elements, in the same method. Most of those were relaxed by a learned potential and then loosely by DFT, which in a few left the potential's cell as it was.", "In our tests the cohesive energies of 22 transition metals missed by 0.4 eV per atom on average, and a compound carries its elements' errors in proportion.", "A label such as F1 counts that element's sites, in the structure's order.", "The formation energy is relative to fcc Ca, fcc Pd (ferromagnetic in r²SCAN, unlike the real metal; the moments lower that metal by about 10 meV per Pd atom) and F₂ molecules.", "Our list of phases has no other structure of this formula, so none was compared.", "r²SCAN can choose the wrong magnetic order, or give one to a crystal that really has none."], "caution": "Some of these results are doubtful; see the notes after them.", "values": {"formation_energy_eV_per_atom": -2.643, "energy_above_hull_meV_per_atom": 23, "cohesive_energy_eV_per_atom": 4.15, "band_gap_eV": 1.03, "gap_is_direct": false, "least_direct_gap_eV": 1.24, "density_g_per_cm3": 3.72, "volume_Å3_per_atom": 15.39, "magnetic_order": "antiferromagnetic", "kind_of_order_is_decided_in_this_method": true, "net_moment_μB_per_formula_unit": 0.0, "dimensions_of_bonding": 3, "is_polar": false, "nearest_neighbours_Å": {"Pd–F": 1.93, "Ca–F": 2.2}, "neighbours": {"Ca": "7 F at 2.20 to 2.49 Å [distorted CaF₇ pentagonal bipyramid]", "Pd": "6 F (2 at 1.93, 2 at 1.98 and 2 at 2.12 Å) [PdF₆ octahedron, angles 80 to 100°]", "F1": "2 Pd at 2.12 Å and 1 Ca at 2.32 Å", "F2": "1 Pd at 1.98 Å and 2 Ca at 2.34 and 2.49 Å", "F3": "1 Pd at 1.93 Å and 1 Ca at 2.20 Å"}, "shortest_distances_of_other_pairs_Å": {"Ca–Pd": 3.57}, "lowest_mixture_of_other_formulas": [{"formula": "PdF3", "space_group": "R-3", "share_of_atoms": 0.571, "formation_energy_eV_per_atom": -1.483, "structure_is_from": "our own calculations"}, {"formula": "CaF2", "space_group": "Fm-3m", "share_of_atoms": 0.429, "formation_energy_eV_per_atom": -4.245, "structure_is_from": "the Materials Project"}], "energy_above_that_mixture_meV_per_atom": 23}, "structure": {"cell": {"a": 9.207, "b": 6.43, "c": 8.121, "beta": 116.32}, "sites": [["Ca", "4e", 0, 0.4574, 0.25], ["Pd", "4a", 0, 0, 0], ["F", "4e", 0, 0.0973, 0.25], ["F", "8f", 0.0081, 0.3055, -0.028], ["F", "8f", 0.2338, 0.0145, 0.6202]], "relaxed_in": "r²SCAN", "before_relaxation": {"source": "a calculated one from the Open Quantum Materials Database", "space_group": "C2/c", "cell": {"a": 8.283, "b": 5.891, "c": 7.916, "beta": 113.4}, "sites": [["Ca", "4e", 0, 0.4806, 0.25], ["Pd", "4a", 0, 0, 0], ["F", "4e", 0, 0.0905, 0.25], ["F", "8f", 0.0944, 0.3158, 0.0085], ["F", "8f", 0.2231, 0.1432, 0.6419]]}}, "notes_on_the_results": {"notes": ["DFT reaches this structure both by itself and after a learned potential has taken the relaxation's first steps. No distortion of lower symmetry was looked for, except any that an order of spins or orbitals brings, so the crystal may be unstable against one.", "The crystal's relaxation moved far from the starting structure.", "Through its 7 F, Ca shares edges with 2 Ca and 2 Pd, and corners with 4 Pd. Through its 6 F, Pd shares edges with 2 Ca, and corners with 4 Ca and 2 Pd (Pd–F–Pd 146°).", "The band gap is indirect, from the zone-boundary point k = (0.5, 0.5, −0.5) to the zone-boundary point k = (1, 0, 0). The least direct gap lies at a point near k = (0.8, 0, −0.52). Here k is in the reciprocal axes of the conventional cell.", "Without a U, the gap in r²SCAN of a compound with moments on an open d shell can be several times too narrow."]}, "run_times": {"relaxation_and_ground_state": ["The learned potential PET-MAD, first guess at the structure, which DFT may not use (14 atoms): 11 s on 4 vCPUs (Intel Xeon).", "r²SCAN single point, 7 runs (14 atoms): from 11 s (96 k-points, light settings) to 34 s (48 k-points, spin-polarised) on 4 vCPUs (Intel Xeon), summing to 2.1 min.", "r²SCAN single point, 25 runs: from 6 s (14 atoms, 100 k-points, spin-polarised, light settings) to 32 s (28 atoms, 64 k-points, spin-polarised, light settings) on 16 vCPUs, summing to 6.0 min.", "r²SCAN relaxation, 9 runs (14 atoms): from 5 s (75 k-points, spin-polarised, 2 steps) to 61 s (96 k-points, spin-polarised, 8 steps) on 16 vCPUs, summing to 3.8 min.", "r²SCAN single point, 4 runs (spin-polarised): from 9 s (14 atoms, 120 k-points, light settings) to 98 s (28 atoms, 48 k-points, light settings) on 16 vCPUs, summing to 3.4 min.", "r²SCAN single point with band energies, 2 runs (14 atoms, 189 k-points, spin-polarised): 16 s (bands at 109 k-points) and 20 s (bands at 190 k-points) on 16 vCPUs (AMD EPYC).", "Together these used 3.8 vCPU-hours."]}}